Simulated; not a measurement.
{"formula": "Ba2Pd6BSb", "space_group": "R-3m", "property": "orbital make-up of the electronic states", "method": {"name": "r²SCAN, with Löwdin's projections of the states", "program": "our DFT code", "known_error": "In our tests on 61 crystals, our DFT code and VASP agreed within 0.05 eV on a centre and 1 point on a share nine times in ten, but another choice of orbitals often changes a share by 10 to 60% of itself, and typically moves a centre by 0.1 eV, or by 0.3 for an early metal's d and 0.7 for a metal's p."}, "notes": ["Our DFT code projects the states on free atoms' orbitals, made orthogonal by Löwdin's method, and our own script averages over energy, so counts and shares are approximate.", "A shell's centre is the mean energy of the middle 80% of its filled states, over all its element's atoms, and its marks are the means around their 10% and 90% points. Its count includes its share of the bonds, so a formally empty shell has one too.", "Energies are from the Fermi level, and states are counted down to −12 eV, or −17 for Ba 5p, B 2p, Sb 5s and Sb 5p. A shell may have gaps between its marks, so its centre is a mean and needn't be a level. Weight in a distant band can pull a mark far out, and the centre too.", "Densities of states are of both spins, and are converged to about 5%, except beside narrow peaks and in dips. Those at the Fermi level are averaged over about 0.1 eV, so beside a steep edge they take in its tail.", "The rest of the states lies in shells that aren't named, such as most elements' outer s, or in no orbital, as between the atoms. Most metals' empty p shells aren't projected on, so their neighbours' counts and shares take in part of that weight.", "The empty d shell of Ba is projected on for the shares, and not for the counts.", "The d shell of Ba is wide enough to take in part of the neighbours' states, so its weight at the Fermi level can be too high.", "These states are calculated without spin–orbit coupling, which would split Ba 5p and Sb 5p."], "structure": {"cell": {"a": 6.083, "c": 19.319}, "sites": [["Ba", "6c", 0, 0, 0.2245], ["Pd", "18h", 0.1588, 0.8412, 0.6119], ["B", "3a", 0, 0, 0], ["Sb", "3b", 0, 0, 0.5]], "relaxed_in": "r²SCAN", "starting_structure": "a calculated one from the Alexandria database"}, "values": {"filled_shells": {"Ba 5p": {"electrons_per_atom": 6.0, "centre_eV": -13.42, "lower_mark_eV": -13.6, "upper_mark_eV": -12.5}, "Pd 4d": {"electrons_per_atom": 9.4, "centre_eV": -2.85, "lower_mark_eV": -4.6, "upper_mark_eV": -1.6}, "B 2p": {"electrons_per_atom": 2.4, "centre_eV": -4.15, "lower_mark_eV": -5.9, "upper_mark_eV": -0.5}, "Sb 5s": {"electrons_per_atom": 1.6, "centre_eV": -9.89, "lower_mark_eV": -10.5, "upper_mark_eV": -5.7}, "Sb 5p": {"electrons_per_atom": 4.0, "centre_eV": -3.07, "lower_mark_eV": -5.4, "upper_mark_eV": -0.4}}, "states_at_the_fermi_level_per_eV_per_atom": 0.44, "mean_states_per_eV_per_atom_in_ranges_from_the_fermi_level": {"−1.5 to 0 eV": 0.45, "−0.3 to 0 eV": 0.59, "0 to 0.3 eV": 0.46, "0 to 1.5 eV": 0.32}, "shares_at_the_fermi_level_percent": {"Pd 4d": 38, "Ba 5d": 17, "Sb 5p": 14, "B 2p": 11, "Sb 5s": 1, "the rest": 19}, "states_at_the_fermi_level_per_eV_per_atom_of_its_element": {"Ba 5d": 0.37, "Pd 4d": 0.28, "B 2p": 0.49, "Sb 5s": 0.042, "Sb 5p": 0.62}}, "ground_state": {"method": "r²SCAN", "program": "our DFT code", "energy_above_hull_meV_per_atom": 34, "magnetic_order": "none"}, "notes_on_the_results": {"notes": ["Within 1.5 eV of the Fermi level the density of states, per eV and atom and averaged over about 0.1 eV, is highest (1.22) at the lower end of that range. Within 1.5 eV of the Fermi level it is lowest (0.17) at +1.35 eV."]}, "run_times": {"this_property": ["Our DFT code, r²SCAN single point with density of states, 2 runs (10 atoms, 7×7×7 k-mesh, 13×13×13 k-mesh for the density of states): 19 to 25 s each on 16 vCPUs (AMD EPYC).", "Of these, the runs added for the analysis of the shells (methods run: r²SCAN) used 6.7 vCPU-minutes.", "Of these, the runs added for the analysis of the Fermi level (methods run: r²SCAN) used 5.1 vCPU-minutes.", "A calculation may also rest on runs that weren't added for it."]}}